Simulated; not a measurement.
{"formula": "Rb2Ag4S3", "space_group": "C2/m", "property": "point defect", "of": {"defect": "Ag vacancy", "site": ["Ag", "4i", 0.4882, 0, 0.6258]}, "method": {"name": "HSE06 supercell at one k-point, with the atoms held where r²SCAN left them after a search in PBEsol, and corrected for its size", "program": "VASP 6.6.1, with our DFT code for the band gap and the permittivities, and pydefect 0.10.1 for the correction"}, "notes": ["Only the nearest neighbours are listed, so longer bonds may be left out.", "A shallow level's depth isn't the hybrid's own, since the model takes its mass and permittivity from the study in r²SCAN.", "The remaining notes are on the crystal's structure and ground state.", "r²SCAN puts Cu's and Ag's filled d levels too high, so such a compound's gap is typically 0.6 to 1.1 eV too narrow, and can close."], "caution": "Some of these results are doubtful; see the notes after them.", "structure": {"cell": {"a": 18.093, "b": 4.3, "c": 11.851, "beta": 108.39}, "sites": [["Rb", "4i", 0.1688, 0, 0.3407], ["Rb", "4i", 0.3113, 0, 0.1581], ["Ag", "4i", 0.0841, 0, 0.5833], ["Ag", "4i", 0.0873, 0, 0.0079], ["Ag", "4i", 0.4813, 0, 0.8688], ["Ag", "4i", 0.4882, 0, 0.6258], ["S", "4i", 0.0324, 0, 0.7742], ["S", "4i", 0.347, 0, 0.8929], ["S", "4i", 0.3614, 0, 0.4596]], "relaxed_in": "r²SCAN", "starting_structure": "a calculated one from the Materials Project"}, "values": {"host_band_gap_eV": 0.94, "stable_charges": [0, -1], "transition_levels": [{"charges": "0/-1", "above_valence_band_eV": 0.03, "below_conduction_band_eV": 0.91, "kind": "shallow acceptor"}]}, "ground_state": {"method": "r²SCAN", "program": "our DFT code", "energy_above_hull_meV_per_atom": 1, "magnetic_order": "none"}, "notes_on_the_results": {"notes": ["Charges from +1 to −1 were calculated, in a supercell of 54 atoms whose images lie 11.1 Å apart. There, at one mean-value k-point, away from Γ, VASP relaxed 14 defect structures with PBEsol, and then, with r²SCAN, the best at each charge that the defect held. A relaxation stops, often at its first step in the second functional, once it is predicted to gain under 4 meV more in the first or 8 meV in the second, and that gain is counted. One that runs out of steps may have up to 50 meV left. The size correction (after Kumagai and Oba) uses a static permittivity of 8 to 22 by axis, from our DFT code's perturbation theory with r²SCAN. That functional gives this crystal a direct gap of only 0.44 eV, so the permittivity is a rough one, from a coarse k-mesh that avoids the points of high symmetry. Of three sites it is on the one that is lowest at a charge of −1, by 0.15 and 0.44 eV in PBEsol. Its other charges were started only there, and on another site its levels may differ. Of the four sites that Ag has, only three were calculated.", "VASP then ran HSE06 on two of the defect's structures and on the perfect cell, with the atoms held. Those are the states that were stable in r²SCAN or might become so, and the hybrid hasn't tested any other charge. The valence-band top is the perfect cell's highest level, moved by r²SCAN's step from its k-point to the true top, and the gap of 0.9 eV is HSE06's by our DFT code.", "As the Fermi level rises through the gap, the defect's charge goes from 0 to −1. (0/−1) is shallow: no deeper state of its hole was found, and a hydrogen-like model with a calculated band mass of 0.38 free-electron masses binds it by roughly 0.027 eV. No positive state was found to be stable in the gap.", "Counting from the valence-band top, the study from r²SCAN's energies, in the same gap, has (0/−1) shallow, about 0.027 eV from the valence-band top by a hydrogen-like model.", "At a charge of −1, one Ag atom nearby moves 1.6 Å, to lie between two empty sites, and then has 2 S at 2.36 Å and 4 Ag at 2.79 Å.", "In HSE06 some of the charge is in a band at a charge of 0, so that state is left out.", "These further numbers aren't settled. A state at a charge of 0 isn't counted, since some of the charge is in a band. If it is counted, then by HSE06's own states, at 0 and −1, (0/−1) lies 0.11 eV above the valence-band top. The energy of so spread a hole depends on the cell. At its one k-point, the perfect crystal's highest filled level lies 0.12 eV below the valence-band top, and the hole gains up to 0.10 eV by exchange with itself."], "on_the_method": {"known_error": "This sort of defect wasn't checked systematically, but donors' levels deeper than 0.1 eV were 0.3 eV from measured ones on average, and anion vacancies' 0.5 eV."}}, "run_times": {"this_property": ["Our DFT code, r²SCAN single point (18 atoms, 24 k-points): 15 s on 4 vCPUs (AMD EPYC).", "Our DFT code, HSE06 single point, 2 runs (18 atoms, 60 k-points): 3.3 to 4.1 min each on 32 vCPUs (AMD EPYC).", "Our DFT code, r²SCAN single point with band energies (18 atoms, 60 k-points, bands at 4 k-points): 25 s on 4 vCPUs (AMD EPYC).", "Our DFT code, r²SCAN DFPT permittivity and Born charges with their ground state (18 atoms, 25 k-points): 4.7 min on 16 vCPUs (AMD EPYC).", "Our DFT code, r²SCAN DFPT Γ-point phonons with their ground state (18 atoms, 25 k-points): 23 min on 16 vCPUs (AMD EPYC).", "pydefect, finite-size charge corrections, 14 runs: 2 to 4 s each on 4 vCPUs (AMD EPYC), summing to 41 s.", "Its runs, timed or not, include those on the perfect crystal, and the semilocal search for the defect's structures."]}}